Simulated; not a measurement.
{"material": "a (111) superlattice of perovskite BaTiO₃ and BaSnO₃, with 2 and 2 planes of cations in turn, stress-free", "wanted": "its permittivity, soft modes and gap, as a capacitor's dielectric", "series": ["a (111) superlattice of perovskite BaTiO₃ and another oxide, with 2 and 2 planes of cations in turn, stress-free: that oxide changes", "a (hkl) superlattice of perovskite BaTiO₃ and BaSnO₃, with 2 and 2 planes of cations in turn, stress-free: the layers' plane changes", "a (111) superlattice of perovskite BaTiO₃ and BaSnO₃, stress-free: the number of planes of each changes"], "method": "Plane-wave PAW DFT in VASP 6.6.1 (a patched build, r10), at 0 K and without spin, in a neutral periodic cell, Ba₈Ti₄Sn₄O₂₄. It has a cutoff of 600 eV, mostly the GW potentials, a correction for Pulay stress, and 8 k-points, moved a quarter of a step off Γ. The learned potential PET-MAD searched for distortions from 34 shaken starts, and PBEsol relaxed its lowest minimum. Each functional relaxed the atoms and the lattice itself, and went on downhill wherever a vibration at Γ was unstable, alone or with a strain, whose stiffness was taken from the learned potential. So only distortions with this cell's period were tried. Force constants are by central differences: along all 117 directions in PBEsol, and along the soft and polar ones (14 in r²SCAN+rVV10 and 16 in the LDA) in the others, with PBEsol's between the rest. Optical permittivities and Born charges are by perturbation theory, which VASP doesn't have for meta-GGAs. So each permittivity that is labelled r²SCAN+rVV10 has that functional's structure and forces, but PBEsol's optical part and Born charges on that structure. For fields of 1 MV/cm, the atoms are relaxed at fixed strain under the field's forces on their zero-field Born charges, with the symmetry that the field leaves. Gaps are on a finer mesh through Γ. A hybrid's is for the r²SCAN+rVV10 structure, as PBEsol's gap there plus the hybrid's change from it on a coarse mesh. The dielectric-dependent hybrid is PBE0 with its share of exact exchange set to 1 over PBEsol's mean optical permittivity there.", "definitions": "Permittivities are relative and at fixed strain, for one domain with classical ions at 0 K, and have no part from moving walls, hopping defects or carriers. a, b and c are the conventional axes of the ideal perovskite structure, as this cell deforms them. Where it shears them, values along a, b and c are along the three perpendicular directions that lie nearest to them. A mean is a third of the trace. A numerical range is for every force constant being 0.1 eV/Å² stiffer or softer, and a permittivity is given as over a value where a direction that carries a dipole is too flat to resolve. The permittivity between two fields is the change in electric displacement over the change in field, each applied to the relaxed cell. An axis's soft mode is the lowest transverse vibration that gives at least a tenth of the ions' permittivity along it, or else the one that gives most. Where several give about a tenth, a slight change in the forces can change which that is. A negative frequency is an imaginary one. A polar distortion is one that allows a polarisation which the ions on their ideal sites wouldn't, and may be only a dopant's off-centring. Shifts are from the nearest ideal sites, less the anions' mean shift. Their polarisation has no part from the electrons, and includes that of the atoms that move around a dopant or vacancy, which isn't ferroelectricity. Space groups hold within 0.012 Å, and coordinations are Hoppe's effective ones. A cell's framework is the bonds of the cations on Ti's sites, up to 1.3 times each one's mean length. The cell counts as its phase while it keeps most of the ideal framework's bonds, gains few others, and keeps roughly its shape, so it may be tilted, distorted, or rebuilt around a dopant.", "known_errors": ["Against measurements, where the first method is judged by marks that were set beforehand. In these checks alone, a cell with any polar distortion counts as having a 1/ε of 0, since none of the measured crystals is ferroelectric.", "1/ε of titanates and KTaO₃ at room temperature, in r²SCAN+rVV10, PBEsol and the LDA: 5 values are off by a mean 46%, 61% and 32%, or with signs −43%, −61% and −12% (mark 20%). That misses. Scored again afterwards, with each polar cell's own permittivity: 5 values are off by a mean 36%, 42% and 32%, or with signs −33%, −41% and −12%.", "1/ε of rutile, titanates and BaZrO₃ under 50 K, in r²SCAN+rVV10, PBEsol and the LDA: 6 values are off by a mean 32%, 49% and 31%, or with signs −27%, −49% and −2.7% (mark 20%). That misses.", "1/ε between undoped oxides or their axes, in r²SCAN+rVV10, PBEsol and the LDA: 20 changes are off by 23%, 24% and 26% of their mean size (mark 50%); the sign is right in 20, 20 and 20 of 20 (mark 80%). That passes. Scored again afterwards, with each polar cell's own permittivity: 20 changes are off by 24%, 26% and 26% of their mean size; the sign is right in 20, 19 and 20 of 20.", "Whether a crystal, alloy or strained film is ferroelectric when cold, in r²SCAN+rVV10, PBEsol and the LDA: it's right in 17, 15 and 17 of 19 (mark 80%). That passes.", "SrTiO₃'s permittivity between ±1 MV/cm at room temperature, from a fit that is probably extrapolated, and which of two directions in rutile a field lowers more, in r²SCAN+rVV10, PBEsol and the LDA: 1 value is off by 39%, 54% and 17%, or with signs 39%, 54% and 17% (mark 30%); the sign is right in 1, 1 and 1 of 1 (mark 100%). That misses.", "Undoped oxides' soft modes at room temperature, in r²SCAN+rVV10, PBEsol and the LDA: 11 values are off by a mean 17%, 27% and 15%, or with signs −14%, −27% and −9% (mark 15%). That misses.", "Undoped oxides' lattice constants at room temperature, in r²SCAN+rVV10, PBEsol and the LDA: 12 values are off by a mean 0.2%, 0.3% and 1.2%, or with signs −0.2%, −0.3% and −1.2% (mark 0.5%). That passes.", "Undoped oxides' optical permittivity, which for the first method is PBEsol's on its structure, in r²SCAN+rVV10, PBEsol and the LDA: 7 values are off by a mean 15%, 16% and 15%, or with signs 15%, 16% and 15% (mark 10%). That misses.", "Undoped oxides' gaps, mostly optical ones, in HSE06, the dielectric-dependent hybrid, r²SCAN+rVV10, PBEsol and the LDA: 18 values are off by a mean 8%, 6%, 29%, 42% and 40%, or with signs −2.6%, 3.0%, −29%, −42% and −40% (mark 10%); 11 changes are off by 38%, 20%, 38%, 48% and 43% of their mean size (mark 50%); the sign is right in 10, 11, 10, 9 and 10 of 11 (mark 80%). That passes.", "No superlattice has a check against measurements.", "A ferroelectric cell's permittivity is that of one frozen domain. So a dopant or strain that makes it more polar can lower it here, and yet raise it at room temperature, by bringing the Curie point nearer. No such permittivity has a check against measurements.", "A finer k-mesh moved a soft mode's force constant by up to 0.1 eV/Å² in rutile, anatase and SrTiO₃, which is about 3% of a permittivity of 100, and 30% of one of 1,000. Equivalent axes can differ by as much. Four cases were repeated whole on finer meshes, which moved their gaps by under 1%.", "In the first 63 repeats in Quantum ESPRESSO, with other potentials, PBEsol's 1/ε differed by a median 3%. Soft crystals differed more: KTaO₃'s permittivity was about 330 here and 2,500 there, and BaO's 109 and 75.", "The learned potential slightly favours polar forms. Of the first 135 cells that were searched again from another seed, two ended lower, by 1 and 4 meV per formula unit. "], "doubts": ["Some of these results are doubtful; see the notes after them."], "static_permittivity_normal_to_the_layers": {"LDA": 37.2}, "principal_static_permittivities": {"LDA": [37.2, 102, 102]}, "normal to the layers": {"static_permittivity's_numerical_range": {"LDA": [36.4, 38.1]}, "permittivity_between_fields_of_±1_MV_per_cm": {"LDA": 37.2}, "polarisation_gained_in_each_field_uC_per_cm2": {"LDA": [3.2, 3.2]}, "energy_stored_in_each_field_J_per_cm3": {"LDA": [1.59, 1.59]}}, "its_share_of_the_ions'_permittivity": {"LDA": [0.3, 0.3, 0.3]}, "gap_eV": {"LDA": 2.55, "HSE06": 4.05, "dielectric-dependent hybrid": 4.15}, "dielectric-dependent_hybrid's_share_of_exact_exchange": 0.182, "space_group": {"r²SCAN+rVV10": "R-3m", "PBEsol": "R-3m", "LDA": "R-3m"}, "a_b_c_A": {"LDA": [4.011, 4.011, 4.011]}, "angles_deg": {"LDA": [90.0, 90.0, 90.0]}, "volume_per_formula_unit_A3": {"LDA": 64.52}, "notes_on_the_results": {"doubts": ["In r²SCAN+rVV10 a vibration is so flat that the space group, and the directions of any tilts or polarisation, aren't settled."]}, "run_times": ["a search with the learned potential PET-MAD, 3 runs (20 to 40 atoms): 73 to 245 s each on 16 vCPUs (AMD EPYC).", "PBEsol relaxation in VASP, 2 runs (40 atoms): 599 to 1,103 s each on 32 vCPUs (AMD EPYC, Intel Xeon).", "PBEsol forces on displaced atoms in VASP, 3 runs (40 atoms): 1,310 to 2,471 s each on 32 vCPUs (AMD EPYC, Intel Xeon).", "r²SCAN+rVV10 relaxation in VASP (40 atoms): 1,165 s on 32 vCPUs (AMD EPYC).", "PBEsol permittivity and Born charges by perturbation theory in VASP, 2 runs (40 atoms): 1,976 to 4,225 s each on 32 vCPUs (AMD EPYC).", "r²SCAN+rVV10 forces on displaced atoms in VASP, 4 runs (40 atoms): 934 to 1,549 s each on 32 vCPUs (AMD EPYC, Intel Xeon).", "r²SCAN+rVV10 relaxation under constant forces in VASP (40 atoms): 1,572 s on 32 vCPUs (AMD EPYC).", "r²SCAN+rVV10 levels on a fine mesh in VASP (40 atoms): 1,296 s on 32 vCPUs (AMD EPYC).", "PBEsol relaxation under constant forces in VASP (40 atoms): 381 s on 32 vCPUs (Intel Xeon).", "PBEsol levels on a fine mesh in VASP, 2 runs (40 atoms): 386 to 394 s each on 32 vCPUs (Intel Xeon).", "LDA relaxation in VASP (40 atoms): 485 s on 32 vCPUs (AMD EPYC).", "LDA forces on displaced atoms in VASP, 2 runs (40 atoms): 924 to 1,083 s each on 32 vCPUs (Intel Xeon).", "LDA permittivity and Born charges by perturbation theory in VASP (40 atoms): 2,487 s on 32 vCPUs (AMD EPYC).", "LDA relaxation under constant forces in VASP (40 atoms): 370 s on 32 vCPUs (AMD EPYC).", "LDA levels on a fine mesh in VASP (40 atoms): 450 s on 32 vCPUs (Intel Xeon).", "HSE06 single point in VASP, 3 runs (20 to 40 atoms): 410 to 1,210 s each on 32 vCPUs (AMD EPYC, Intel Xeon).", "dielectric-dependent hybrid single point in VASP (40 atoms): 1,041 s on 32 vCPUs (AMD EPYC).", "PBEsol relaxation in VASP, 7 runs (20 atoms): 140 to 409 s each on 16 vCPUs (AMD EPYC, Intel Xeon).", "PBEsol forces on displaced atoms in VASP, 4 runs (20 atoms): 578 to 845 s each on 16 vCPUs (AMD EPYC).", "r²SCAN+rVV10 relaxation in VASP, 2 runs (20 atoms): 628 to 1,662 s each on 16 vCPUs (AMD EPYC).", "PBEsol permittivity and Born charges by perturbation theory in VASP, 2 runs (20 atoms): 1,086 to 1,120 s each on 16 vCPUs (AMD EPYC, Intel Xeon).", "r²SCAN+rVV10 forces on displaced atoms in VASP, 4 runs (20 atoms): 716 to 1,218 s each on 16 vCPUs (AMD EPYC).", "LDA relaxation in VASP, 2 runs (20 atoms): 174 to 349 s each on 16 vCPUs (AMD EPYC, Intel Xeon).", "LDA forces on displaced atoms in VASP, 2 runs (20 atoms): 438 to 547 s each on 16 vCPUs (AMD EPYC).", "PBEsol levels on a fine mesh in VASP, 2 runs (20 atoms): 127 to 291 s each on 16 vCPUs (AMD EPYC, Intel Xeon)."]}